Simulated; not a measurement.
{"formula": "CoPt", "space_group": "P4/nmm", "property": "relaxed structure and formation energy", "method": {"name": "r²SCAN", "program": "our DFT code", "known_error": "On magnetic metals in our tests, it missed measured formation enthalpies by 0.08 eV per atom and volumes by 2% on average. Its competing phases and elements may have used any of our builds. Put on one zero, their energies agreed within 0.13 meV per atom in nine of ten, but about one magnetic run in fifty ended in another state."}, "notes": ["A learned potential took the relaxation's first steps, and DFT finished it. No distortion of lower symmetry was looked for, except any that an order of spins or orbitals brings, so the crystal may be unstable against one.", "The values with spin–orbit coupling rest on a further run, with no atom moved and the spins started along c. All the others leave it out. In our tests on six compounds, our DFT code and VASP differed by 0.01 eV per atom on average in the coupling's effect on the formation energy.", "The hull is built from a list of measured and predicted phases of these elements, in the same method. Most of those were relaxed by a learned potential and then loosely by DFT, which in a few left the potential's cell as it was.", "In our tests the cohesive energies of 22 transition metals missed by 0.4 eV per atom on average, and a compound carries its elements' errors in proportion.", "The states at the Fermi level are averaged over about 0.1 eV.", "The formation energy is relative to ferromagnetic fcc Co (lower in r²SCAN than its usual form) and fcc Pt.", "r²SCAN puts the magnetic metals Cr, Fe and Co too low in energy beside many of their compounds, so one that has been made can seem unstable, most of all where that element is among its competing phases. In our tests, the formation energies of CoSb, Co₂P, Zr₂Co, HfCo₂, FeGe, FeSi and Cr₃Si lay about 0.1 to 0.2 eV per atom above measured ones, but those of Pt's alloys with Cr or Fe (CrPt₃, FePt, FePt₃ and Fe₃Pt) lay about as far below.", "r²SCAN can give a metal moments that are too large, or that the real one lacks, and can choose the wrong order."], "values": {"formation_energy_eV_per_atom": -0.071, "energy_above_hull_meV_per_atom": 68, "cohesive_energy_eV_per_atom": 5.27, "band_gap_eV": 0.0, "states_at_fermi_level_per_eV_per_atom": 0.84, "unenhanced_sommerfeld_coefficient_mJ_per_K2_per_mol_of_atoms": 1.97, "density_g_per_cm3": 15.98, "volume_Å3_per_atom": 13.2, "magnetic_order": "ferromagnetic", "kind_of_order_is_decided_in_this_method": true, "net_moment_μB_per_formula_unit": 2.3, "formation_energy_with_spin_orbit_eV_per_atom": -0.059, "band_gap_with_spin_orbit_eV": 0.0, "states_at_fermi_level_with_spin_orbit_per_eV_per_atom": 0.91, "dimensions_of_bonding": 3, "is_polar": false, "nearest_neighbours_Å": {"Co–Co": 2.41, "Co–Pt": 2.63}, "neighbours": {"Co": "8 Co (4 at 2.41 and 4 at 2.72 Å) and 4 Pt at 2.63 Å [cuboctahedron]", "Pt": "4 Co at 2.63 Å and 8 Pt (4 at 2.72 and 4 at 2.85 Å)"}, "lowest_mixture_of_other_formulas": [{"formula": "CoPt2", "space_group": "I4/mmm", "share_of_atoms": 0.6, "formation_energy_eV_per_atom": -0.152, "structure_is_from": "Alexandria"}, {"formula": "Co3Pt", "space_group": "P6_3/mmc", "share_of_atoms": 0.4, "formation_energy_eV_per_atom": -0.117, "structure_is_from": "the Materials Project"}], "energy_above_that_mixture_meV_per_atom": 68}, "measured": ["Measured on PtCo (phase not stated): band gap 0 eV (metallic, no gap).", "Measured on CoPt (P4/mmm): band gap 0 eV (metallic, no gap).", "Measured on CoPt (P4/mmm): density 15.5 g/cm³.", "Measured on PtCo (phase not stated): density 15.74 g/cm³ (annealed, partially ordered).", "Measured on CoPt (P4/mmm): formation enthalpy -25 kJ/mol, or -0.13 eV/atom (thermochemical compilation).", "Measured on CoPt (P4/mmm): formation enthalpy -25 kJ/mol (thermochemical compilation).", "Measured on CoPt (P4/mmm): saturation moment per atom 1.2 μB (magnetization).", "Measured on CoPt (tetragonal, P4/mmm): saturation moment per atom 1.18 μB.", "Measured on CoPt (P4/mmm): volume 13.34 Å³/atom (diffraction)."], "structure": {"origin_choice": 2, "cell": {"a": 2.723, "c": 7.121}, "sites": [["Co", "2c", 0.25, 0.25, 0.1014], ["Pt", "2c", 0.25, 0.25, 0.6474]], "relaxed_in": "r²SCAN", "before_relaxation": {"source": "a calculated one from the Alexandria database", "space_group": "P4/nmm", "origin_choice": 2, "cell": {"a": 2.698, "c": 7.396}, "sites": [["Co", "2c", 0.25, 0.25, 0.1059], ["Pt", "2c", 0.25, 0.25, 0.6452]]}}, "notes_on_the_results": {"notes": ["Another structure of this formula, a measured one (COD 1525472) in space group P4/mmm, lies 65 meV per atom below the crystal. That structure has a formation energy of −0.136 eV per atom and 13.3 Å³ per atom, and is listed with 2 atoms in its primitive cell. On its own mesh of k-points, that structure's gap is zero in r²SCAN."]}, "run_times": {"relaxation_and_ground_state": ["The learned potential PET-OMat, first guess at the structure, which DFT may not use (4 atoms): 9 s on 4 vCPUs (AMD EPYC).", "Our DFT code, r²SCAN single point, 13 runs: from 5 s (4 atoms, 196 k-points, spin-polarised) to 22 s (8 atoms, 392 k-points, spin-polarised, light settings) on 4 vCPUs (AMD EPYC), summing to 2.4 min.", "Our DFT code, r²SCAN single point, 5 runs (spin-polarised, light settings): from 11 s to 32 s (both of those: 16 atoms, 216 k-points) on 16 vCPUs, summing to 99 s.", "Our DFT code, r²SCAN relaxation, 2 runs (4 atoms, 726 k-points, spin-polarised): 21 s (9 steps) and 26 s (7 steps) on 4 vCPUs (AMD EPYC).", "Our DFT code, r²SCAN relaxation, 5 runs (spin-polarised): from 10 s (8 atoms, 392 k-points, 6 steps) to 39 s (16 atoms, 216 k-points, 7 steps) on 16 vCPUs (AMD EPYC), summing to 97 s.", "Our DFT code, r²SCAN single point with band energies (4 atoms, 3,888 k-points, bands at 355 k-points, spin-polarised): 14 s on 16 vCPUs (AMD EPYC).", "Our DFT code, r²SCAN single point with density of states (4 atoms, 3,200 k-points, spin-polarised): 12 s on 16 vCPUs (AMD EPYC).", "Our DFT code, r²SCAN+SOC single point with density of states (4 atoms, 3,200 k-points): 29 s on 16 vCPUs (AMD EPYC).", "Together these used 80 vCPU-minutes."]}}